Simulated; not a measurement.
{"formula": "MgVP2O7", "space_group": "P-1", "property": "magnetic ordering temperature, exchange couplings and magnons", "method": {"name": "r²SCAN+U (U = 1 eV on V) fit to collinear orders' energies, with a classical Monte Carlo", "program": "The DFT code and UppASD 6.0.2", "known_error": "On oxides and fluorides with a U it was mostly too low, and came within a quarter of the measured ordering temperature for 7 of 9 in our first test but only 1 of 11 in a second, where it gave 0.1 to 2 times the measured one, and it was far too high for a ferromagnetic iodide."}, "notes": ["These values belong to the calculated collinear order, which may well not be the real one, and another order would have others.", "The couplings are from the energies of collinear orders, with the relaxed crystal held. 16 runs were made, in cells of up to 44 atoms. The k-meshes have 24 to 48 points.", "The Curie–Weiss temperature is much rougher than an ordering temperature, and can have the wrong sign where couplings compete.", "A coupling's neighbours are the number of such pairs that an atom of its first site has, on average.", "With the same couplings, quantum spins S would have mean-field and Curie–Weiss temperatures (S + 1)/S times as large as these classical ones.", "With a U the couplings and magnons may still be too strong. Classical spins order too low, which can hide that in the temperature.", "The remaining notes are on the crystal's structure and ground state.", "In our tests on oxides, the gap in r²SCAN with a U missed measured ones by 0.5 eV on average, and was about as often too wide as too narrow.", "r²SCAN+U can choose the wrong magnetic order, or give one to a crystal that really has none."], "caution": "The crystal's structure or ground state is in some doubt; see the notes after the results.", "structure": {"cell": {"a": 6.389, "b": 6.489, "c": 6.593, "alpha": 82.26, "beta": 64.42, "gamma": 80.69}, "sites": [["Mg", "2i", 0.2045, 0.1483, 0.3583], ["V", "2i", 0.3886, 0.3323, 0.7288], ["P", "2i", 0.1397, 0.6219, 0.194], ["P", "2i", 0.2678, 0.8409, 0.7448], ["O", "2i", 0.0966, 0.7608, 0.9889], ["O", "2i", 0.1031, 0.9359, 0.6372], ["O", "2i", 0.1083, 0.357, 0.6191], ["O", "2i", 0.2268, 0.3979, 0.1204], ["O", "2i", 0.3059, 0.7312, 0.234], ["O", "2i", 0.425, 0.9909, 0.7539], ["O", "2i", 0.4275, 0.6508, 0.6311]], "relaxed_in": "r²SCAN+U (U = 1 eV on V)", "starting_structure": "a calculated one from the Materials Project"}, "values": {"curie_temperature_K": 3.5, "mean_field_temperature_K": 6.2, "curie_weiss_temperature_K": 6.2, "model_keeps_the_order": true, "magnon_bandwidth_meV": 1.9, "spin_wave_stiffness_meV_Å2": 3.1, "exchange_stiffness_pJ_per_m": 0.03, "mean_spins_with_what_they_induce_μB": {"V": 3.0}, "chief_couplings": [{"pair": "V–V", "distance_Å": 3.38, "neighbours": 1, "J_meV": 0.86}, {"pair": "V–V", "distance_Å": 5.04, "neighbours": 1, "J_meV": 0.11}, {"pair": "V–V", "distance_Å": 5.2, "neighbours": 1, "J_meV": 0.14}, {"pair": "V–V", "distance_Å": 5.25, "neighbours": 1, "J_meV": 0.03}, {"pair": "V–V", "distance_Å": 5.63, "neighbours": 1, "J_meV": 0.04}, {"pair": "V–V", "distance_Å": 6.39, "neighbours": 2, "J_meV": 0.05}, {"pair": "V–V", "distance_Å": 6.49, "neighbours": 2, "J_meV": 0.16}]}, "ground_state": {"method": "r²SCAN+U", "program": "dft", "energy_above_hull_meV_per_atom": 47, "magnetic_order": "ferromagnetic", "kind_of_order_is_decided_in_this_method": false}, "notes_on_the_results": {"notes": ["They are fitted to E = −Σ J e·e over pairs of unit vectors, so a positive J favours parallel spins. There are 7 couplings, out to 6.5 Å, which take in those of longer bonds. The fit misses the energies by 0.01 meV per spin, where those energies span 1.4 meV per spin.", "All of one atom's couplings add up to: V +1.59 meV.", "In the model this order is stable against every small turn, so no spiral, canting or other order lies lower.", "The magnons are from linear spin-wave theory without anisotropy. Their stiffness is the geometric mean of three principal values that run from 2.2 to 5.3 meV Å².", "The remaining notes are on the crystal's structure and ground state.", "Another structure of this formula, one from the Materials Project in space group P2_1/c, lies 37 meV per atom below the crystal.", "The magnetic order is undecided, since the lowest states are too close to rank with confidence.", "The gap depends on the order: in r²SCAN+U and on the same k-points, another state, with opposed spins and no net moment, has a gap that is 0.11 eV wider."]}, "run_times": {"this_property": ["r²SCAN+U single point, 16 runs (spin-polarised): from 9 s (22 atoms, 48 k-points) to 64 s (44 atoms, 24 k-points) on 16 vCPUs, summing to 5.8 min.", "UppASD, classical Heisenberg Monte Carlo temperature scan with the model's ground state and spin waves (2 spins and 9 couplings per cell, supercells of some thousands of spins): 31 s on 16 vCPUs (AMD EPYC).", "Together these used 1.7 vCPU-hours."]}}